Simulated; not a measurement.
{"subject": "a clean grain boundary", "material": "Cu (fcc)", "boundary": "Σ3 (11 11 -1)/(115)[1-10] asymmetric tilt boundary", "method": "Plane-wave PAW DFT in our DFT code, at 0 K, without vibrations or spin–orbit coupling. The cell is a periodic bicrystal of 138 atoms, with two equivalent boundaries about 16 Å apart. r²SCAN relaxed its atoms (to 0.01 eV/Å, from a shaken start in place of the program's test for saddles) and its third vector, with the other two held at r²SCAN's bulk lattice. The boundary's energy is the bicrystal's excess over the perfect crystal, on the same k-points in the plane. The work of separation is the energy to part one boundary into two faces in the same repeat, so it has no plastic work and no larger reconstruction. The faces are as the cut leaves them, and may keep part of the boundary. r²SCAN relaxed the faces on a coarser mesh, and their energy is on the bicrystal's. The values in PBEsol and RPBE are single points on r²SCAN's structures, scaled evenly to each method's own bulk volume. The bicrystal's mesh has 72 k-points, a Gaussian smearing of 0.15 eV is extrapolated to none, and the smooth cutoff's middle is 450 eV in r²SCAN, 450 eV in PBEsol and 450 eV in RPBE. The search for lower electronic states was on for these energies.", "search": "Potentials only proposed the structures. 6,997 trials, many with annealing, varied the grains' slide and the boundary's number of atoms, in one coincidence cell alone. Most ran on the learned potential NEP89, and the learned potential PET-MAD ranked the best. The first two searches, which were independent, did not end on the same energy. r²SCAN relaxed 3 candidates, and this is the lowest that ended soundly, or the simplest within 0.003 J/m² plus 0.7% of it. The cut is the weakest that the potential found among 93 flat and wavy ones, with the two weakest compared in r²SCAN.", "lab_check": "This sort missed its lab check, of clean boundaries in metals. The median of three of our higher-energy boundaries stood for a polycrystal. The energies were measured hot, and ours are at 0 K. Works of separation are unchecked.", "our_tests": "These are of samples from all our crystals. Of 62 boundaries searched again, about three times as long and from other seeds, 4 fell by 3 to 5% in energy and no other by over 1%. In 30, grains 1.7 times as thick changed the energy by 1.3% on average (at most 6.5%), and the excess volume by 0.03 Å (10% of its mean). Relaxing 13 again, with no symmetry and the program's own tolerances and test for saddles, left 12 within 0.5%, while one grain of the other transformed. On six, VASP's r²SCAN was within 3% of our DFT code's in the work of separation, and in the energy within 4%, or 0.003 J/m² for a twin of 0.02.", "doubts": ["Some of these results are doubtful; see the notes after them."], "geometry": {"disorientation_deg": 60.0, "lower_grain's_directions": {"x": "[1-10]", "y": "[-1 -1 -22]"}, "r²SCAN_lattice_constants_A": [3.576, 3.576, 3.576], "in_series": ["the misorientation of the (111) twin, on other planes through [1-10], at 38.9° (the plane's inclination to (111))"]}, "boundary_energy_J_m2": {"r²SCAN": 0.495, "PBEsol": 0.51, "RPBE": 0.4}, "work_of_separation_J_m2": {"r²SCAN": 3.26, "PBEsol": 3.43, "RPBE": 2.32}, "agreement": "The methods agree on the sign of the boundary's energy, and span 22% of r²SCAN's value. The methods agree on the sign of the work of separation, and span 34% of r²SCAN's value.", "r²SCAN_form": {"about": "A bond joins atoms within 3.05 Å. An atom is disturbed if its nearest shells, of twelve or more atoms, lie, as a root mean square, over a tenth of the shortest bond from their places in either grain. A hole's radius is the distance from its middle to the nearest nucleus. Counts are for one boundary.", "excess_volume_A3_per_A2": 0.1, "repeat_in_coincidence_cells": 1, "repeat's_area_A2": 49.8, "the_boundary's_plane_is": "no mirror or glide plane", "disturbed_atoms_per_nm2": 34.1, "net_bonds_missing_per_nm2": 4.0, "bonds_cut_in_separation_per_nm2": 66.2, "shortest_distances_A": {"bicrystal": {"Cu–Cu": 2.39}, "bulk": {"Cu–Cu": 2.53}}, "roomiest_hole's_radius_A": {"bicrystal": 1.92, "bulk": 1.79}}, "r²SCAN_sites": {"about": "The 12 most disturbed of the boundary's unlike sites, and then the bulk's.", "columns": ["element", "height_over_the_boundary_A", "in_each_repeat", "bonds", "shortest_bond_A", "mean_bond_A", "voronoi_volume_A3", "bader_charge_e"], "rows": [["Cu", 2.66, 1, 12, 2.48, 2.52, 11.2, -0.01], ["Cu", 1.27, 1, 12, 2.49, 2.52, 11.3, -0.01], ["Cu", -0.54, 1, 11, 2.41, 2.51, 11.7, -0.02], ["Cu", -0.12, 1, 12, 2.47, 2.52, 11.3, -0.01], ["Cu", -1.66, 1, 11, 2.39, 2.52, 11.8, 0.0], ["Cu", 3.1, 1, 11, 2.46, 2.53, 11.9, 0.0], ["Cu", -1.51, 1, 12, 2.45, 2.52, 11.2, -0.01], ["Cu", 1.64, 1, 11, 2.43, 2.51, 11.7, 0.0], ["Cu", 4.04, 1, 11, 2.43, 2.49, 11.4, -0.01], ["Cu", -3.02, 1, 11, 2.39, 2.52, 11.8, 0.0], ["Cu", -2.89, 1, 12, 2.42, 2.52, 11.1, -0.02], ["Cu", 0.86, 1, 13, 2.49, 2.63, 12.3, 0.02], ["Cu", "bulk", null, 12, 2.53, 2.53, 11.4, 0.0]]}, "r²SCAN_other_forms": [{"repeat_in_coincidence_cells": 1, "boundary_energy_J_m2": 0.512, "excess_volume_A3_per_A2": 0.1}, {"repeat_in_coincidence_cells": 1, "boundary_energy_J_m2": 0.517, "excess_volume_A3_per_A2": 0.12}], "r²SCAN_structure": {"about": "The relaxed bicrystal, in Cartesian Å. One boundary lies at z = 15.93, and the other at about 1.", "cell": [[2.528, 0.0, 0.0], [-1.264, 19.707, 0.0], [1.264, -0.096, 31.859]], "atoms": ["Cu 0.63 12.52 0.12", "Cu -0.63 19.14 0.37", "Cu 1.90 6.84 0.53", "Cu 1.90 3.43 0.94", "Cu -0.63 16.74 1.00", "Cu 1.90 10.56 1.18", "Cu -0.63 14.15 1.51", "Cu 1.90 1.10 1.79", "Cu 0.63 5.22 1.93", "Cu 0.63 8.56 2.17", "Cu 0.63 18.46 2.48", "Cu 0.63 12.21 2.59", "Cu 0.63 15.76 2.90", "Cu 0.63 2.89 3.05", "Cu 1.90 6.77 3.33", "Cu 1.90 10.27 3.63", "Cu 0.63 0.62 3.98", "Cu -0.63 13.86 4.00", "Cu -0.63 17.34 4.28", "Cu 0.63 4.85 4.42", "Cu 0.63 8.41 4.74", "Cu 0.63 11.96 5.08", "Cu 1.90 2.73 5.30", "Cu 0.63 15.48 5.42", "Cu 0.63 18.94 5.58", "Cu 1.90 6.50 5.83", "Cu 1.90 10.08 6.16", "Cu 1.90 13.63 6.52", "Cu 0.63 1.01 6.70", "Cu -0.63 17.13 6.79", "Cu 0.63 4.51 6.84", "Cu 0.63 8.18 7.23", "Cu 0.63 11.76 7.60", "Cu 0.63 15.30 7.95", "Cu 1.90 2.69 8.00", "Cu 0.63 18.85 8.06", "Cu 1.90 6.26 8.28", "Cu 1.90 9.85 8.66", "Cu 1.90 13.45 9.04", "Cu 0.63 0.86 9.26", "Cu -0.63 17.02 9.32", "Cu 0.63 4.40 9.37", "Cu 0.63 7.95 9.72", "Cu 0.63 11.52 10.09", "Cu 0.63 15.20 10.49", "Cu 1.90 2.58 10.53", "Cu 0.63 18.70 10.62", "Cu 1.90 6.08 10.80", "Cu 1.90 9.63 11.16", "Cu 1.90 13.21 11.49", "Cu 0.63 0.77 11.74", "Cu 0.63 4.22 11.91", "Cu 1.90 16.98 12.02", "Cu 0.63 7.75 12.24", "Cu 0.63 11.29 12.58", "Cu 0.63 14.86 12.90", "Cu 1.90 2.37 13.04", "Cu 1.90 5.85 13.32", "Cu 0.63 19.09 13.34", "Cu 1.90 9.43 13.69", "Cu 1.90 12.93 13.99", "Cu 0.63 16.82 14.27", "Cu 0.63 3.95 14.42", "Cu 0.63 7.49 14.73", "Cu 0.63 1.25 14.84", "Cu 0.63 11.15 15.15", "Cu 0.63 14.49 15.39", "Cu 1.90 18.61 15.53", "Cu 1.90 5.56 15.81", "Cu 1.90 9.15 16.14", "Cu 1.90 2.97 16.33", "Cu 1.90 16.28 16.38", "Cu 1.90 12.87 16.79", "Cu 1.90 0.57 16.95", "Cu 0.63 7.18 17.20", "Cu 0.63 10.80 17.57", "Cu 0.63 17.89 17.67", "Cu 0.63 4.65 17.77", "Cu 0.63 15.06 18.12", "Cu 0.63 2.21 18.40", "Cu 1.90 8.82 18.59", "Cu 0.63 12.77 19.03", "Cu 1.90 19.50 19.05", "Cu 1.90 6.31 19.19", "Cu 1.90 16.92 19.58", "Cu 1.90 3.87 19.82", "Cu 0.63 10.44 19.96", "Cu 1.90 14.55 20.31", "Cu 1.90 1.44 20.46", "Cu 0.63 7.98 20.59", "Cu 0.63 18.66 21.05", "Cu 1.90 12.19 21.16", "Cu 0.63 5.54 21.24", "Cu 0.63 16.28 21.71", "Cu 3.16 3.10 21.88", "Cu 1.90 9.68 21.96", "Cu 0.63 13.90 22.45", "Cu 3.16 0.66 22.50", "Cu 1.90 7.22 22.63", "Cu 1.90 17.97 23.15", "Cu 0.63 11.43 23.19", "Cu 1.90 4.77 23.29", "Cu 1.90 15.58 23.82", "Cu 1.90 2.35 23.94", "Cu 0.63 8.93 23.97", "Cu 1.90 13.15 24.51", "Cu 1.90 -0.05 24.59", "Cu 0.63 6.46 24.67", "Cu 1.90 10.68 25.21", "Cu 0.63 17.26 25.24", "Cu 3.16 4.03 25.36", "Cu 0.63 14.84 25.89", "Cu 1.90 8.18 25.99", "Cu 3.16 1.64 26.03", "Cu 0.63 12.40 26.55", "Cu 1.90 18.95 26.68", "Cu 1.90 5.71 26.73", "Cu 0.63 9.94 27.22", "Cu 1.90 16.51 27.30", "Cu 1.90 3.34 27.47", "Cu 1.90 14.08 27.94", "Cu 0.63 7.42 28.02", "Cu 1.90 0.95 28.13", "Cu 1.90 11.63 28.59", "Cu 0.63 18.17 28.72", "Cu 3.16 5.06 28.87", "Cu 1.90 9.17 29.22", "Cu 0.63 15.74 29.36", "Cu 3.16 2.69 29.60", "Cu 0.63 13.30 29.99", "Cu 3.16 0.11 30.13", "Cu 1.90 6.84 30.15", "Cu 0.63 10.80 30.59", "Cu 1.90 17.40 30.79", "Cu 1.90 4.55 31.06", "Cu 1.90 14.97 31.41", "Cu 1.90 1.72 31.51", "Cu 1.90 8.82 31.62"]}, "notes_on_the_results": {"doubts": ["The grains are distorted even in their middles (an atom's neighbours lie up to 0.14 Å from their places), so the two boundaries interact. ", "Its other forms may differ from it only in their grains' thickness."]}, "run_times": ["search for the boundary's low forms, on the learned potential NEP89 (in LAMMPS) and the learned potential PET-MAD, 4 runs: 868 to 1,930 s each on 16 vCPUs (AMD EPYC).", "r²SCAN relaxation of the bulk, in our DFT code (1 atoms): 13 s on 16 vCPUs (AMD EPYC).", "r²SCAN relaxation of one form of the boundary, with single points of it and of the perfect crystal, in our DFT code, 3 runs (138 to 143 atoms): 562 to 816 s each on 32 vCPUs (AMD EPYC, Intel Xeon).", "r²SCAN single points of the bicrystal and the perfect crystal, in our DFT code, 3 runs (138 to 143 atoms): 3,526 to 7,085 s each on 32 vCPUs (AMD EPYC, Intel Xeon).", "search for the weakest cut, on the learned potential PET-MAD (138 atoms): 111 s on 16 vCPUs (Intel Xeon).", "r²SCAN relaxation and single point of the cleaved cell, in our DFT code, 2 runs (138 atoms): 2,543 to 3,791 s each on 32 vCPUs (AMD EPYC).", "PBEsol relaxation of the bulk, in our DFT code (1 atoms): 12 s on 16 vCPUs (AMD EPYC).", "PBEsol single points of the bicrystal and the perfect crystal, in our DFT code (138 atoms): 2,158 s on 32 vCPUs (AMD EPYC).", "PBEsol single point of the cleaved cell, in our DFT code (138 atoms): 1,543 s on 32 vCPUs (AMD EPYC).", "RPBE relaxation of the bulk, in our DFT code (1 atoms): 13 s on 16 vCPUs (AMD EPYC).", "RPBE single points of the bicrystal and the perfect crystal, in our DFT code (138 atoms): 2,233 s on 32 vCPUs (AMD EPYC).", "RPBE single point of the cleaved cell, in our DFT code (138 atoms): 1,620 s on 32 vCPUs (Intel Xeon)."]}